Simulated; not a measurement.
{"material": "ZnSe/In₀.₃₁₂₅Al₀.₆₈₇₅As₀.₅P₀.₅ on GaAs(110)", "family": "junctions between semiconductors of different families", "design": {"substrate": "GaAs", "face": "110", "first": "ZnSe", "second": "In0.3125Al0.6875As0.5P0.5"}, "junction": "ZnSe/In₀.₃₁₂₅Al₀.₆₈₇₅As₀.₅P₀.₅ on GaAs(110)", "substrate": "GaAs", "face": "110", "method": "VASP. Each layer is strained to the substrate's lattice and relaxed in r²SCAN+rVV10. Its band edges are HSE06's, plus the shift that spin–orbit coupling gives the valence edge in r²SCAN. A superlattice of the two, relaxed in r²SCAN, lines them up. An alloy's conduction edge is the centre of its lowest unfolded valley. Its valence edge comes from the centre of its cell's three top levels, split again by the standard three-band formula, with its parents' calculated splitting under this strain and the cell's own strength of spin–orbit coupling.", "check_against_measurements": {"summary": "Against 14 measured junctions between families, the barrier for holes missed by 0.38 eV on average and by up to 0.75. Ten have germanium or its tin alloy as one side, six of them from one laboratory, and all ten steps came out too large in size. Only two join a III–V to a II–VI, and both came out about 0.2 eV too small. The other two, with silicon and copper chloride, came out 0.6 eV too small, and silicon-rich layers were left out of these rules after that was seen. Ten were measured on (001), where the offset depends on the interface's make-up, and all were calculated on (110). Barriers for electrons missed by 0.34 on average, their changes were no better than predicting none, and the gaps weren't scored.", "properties": {"barrier for holes": {"bar": "missed, with values 0.38 eV off on average against a bar of 0.34, though its error in a change is 0.17 where predicting no change has 0.49", "least_change_taken_as_resolved": "0.65 eV"}}, "failed": {"barrier for electrons": "an error in a change of 0.34 eV, against a bar of 0.17 and 0.33 for predicting no change"}}, "limits": "The atoms are at rest and the interfaces abrupt. Each layer is taken as coherent and uniform, whether or not it could be grown so. This method's gaps are mostly too small, by up to about 0.3 eV in cubic III–V compounds, 0.5 in cubic II–VI ones and 0.9 in ZnO, so it can close a narrow gap that is really open. Real interfaces between families mix and dope each other, which is left out. Against the centre of the top levels in cells of 256 atoms, in r²SCAN without spin–orbit coupling, an alloy's valence edge was mostly within 0.04 eV, but up to 0.12 too low in alloys of very unlike anions, whose highest, partly localised level lay up to 0.18 above it. The small cell also mixes the valleys, so the conduction edge can lie 0.3 eV above the cell's lowest level, and is then uncertain by about 0.1.", "definition": "A barrier is the step in energy that a carrier meets in passing from the first layer into the second, as the mean of the superlattice's two interfaces. For electrons it is the second layer's conduction edge less the first's, and for holes the first layer's valence edge less the second's.", "barriers_eV": {"HSE06": {"electrons": 0.088, "holes": -0.558}, "HSE06 with spin–orbit coupling": {"electrons": 0.088, "holes": -0.493}}, "alignment_as_calculated": "of type II, with electrons in the first layer and holes in the second, whose edges lie 1.82 eV apart, though its smaller barrier is near enough to zero for the method's error to change the type", "first_layer": {"material": "ZnSe", "cell": "four atoms", "unstrained_a_by_Vegards_law_A": 5.647, "mean_strain_in_plane_percent": 0.07, "strain_along_growth_axis_percent": -0.04, "mean_tensile_stress_in_plane_GPa": 0.1, "mean_bond_lengths_A": {"Zn–Se": 2.446}, "band_gap_eV": {"HSE06": 2.44, "HSE06 with spin–orbit coupling": 2.318}, "HSE06_valleys_above_conduction_edge_eV": {"Γ": [-0.0], "L": [1.22, 1.22, 1.23, 1.23], "X": [1.39, 1.39, 1.39], "Δ": [1.51, 1.51, 1.51]}, "r2SCAN_splitting_of_top_two_valence_bands_eV": 0.003, "structure_before_relaxing": {"cell_A": [[3.996, 0.0, 0.0], [0.0, 5.651, 0.0], [0.0, 0.0, 3.991]], "symbols": ["Zn", "Se", "Zn", "Se"], "positions_A": [[0.0, 0.0, 0.998], [0.0, 1.413, 2.994], [1.998, 2.826, 2.994], [1.998, 4.238, 0.998]]}, "structure_after_relaxing": {"cell_A": [[3.996, 0.0, 0.0], [0.0, 5.651, 0.0], [0.0, 0.0, 3.991]], "symbols": ["Zn", "Se", "Zn", "Se"], "positions_A": [[0.0, 0.0, 0.998], [0.0, 1.413, 2.994], [1.998, 2.826, 2.994], [1.998, 4.238, 0.998]]}}, "second_layer": {"material": "In0.3125Al0.6875As0.5P0.5", "cell": "one special quasirandom structure of 32 atoms", "unstrained_a_by_Vegards_law_A": 5.696, "mean_strain_in_plane_percent": -0.79, "strain_along_growth_axis_percent": 0.26, "mean_tensile_stress_in_plane_GPa": -1.2, "mean_bond_lengths_A": {"Al–As": 2.448, "Al–P": 2.379, "In–As": 2.587, "In–P": 2.525}, "band_gap_eV": {"HSE06": 1.97, "HSE06 with spin–orbit coupling": 1.912}, "HSE06_valleys_above_conduction_edge_eV": {"X": [0.1, 0.1, 0.0], "Δ": [0.22, 0.22, 0.12], "Γ": [0.55], "L": [0.73, 0.72, 0.65, 0.63]}, "splitting_of_top_two_valence_bands_from_its_parents_under_this_strain_eV": 0.058, "small_cells_own_highest_level_above_the_valence_edge_eV": 0.011, "structure_before_relaxing": {"cell_A": [[7.992, 0.0, 0.0], [0.0, 11.302, 0.0], [0.0, 0.0, 8.094]], "symbols": ["In", "P", "In", "As", "Al", "P", "In", "As", "Al", "P", "Al", "P", "Al", "As", "Al", "As", "Al", "P", "Al", "P", "Al", "As", "In", "As", "In", "As", "Al", "P", "Al", "As", "Al", "P"], "positions_A": [[0.0, 0.0, 1.012], [0.0, 1.413, 3.035], [1.998, 2.826, 3.035], [1.998, 4.238, 1.012], [0.0, 0.0, 5.059], [0.0, 1.413, 7.082], [1.998, 2.826, 7.082], [1.998, 4.238, 5.059], [0.0, 5.651, 1.012], [0.0, 7.064, 3.035], [1.998, 8.476, 3.035], [1.998, 9.889, 1.012], [0.0, 5.651, 5.059], [0.0, 7.064, 7.082], [1.998, 8.476, 7.082], [1.998, 9.889, 5.059], [3.996, 0.0, 1.012], [3.996, 1.413, 3.035], [5.994, 2.826, 3.035], [5.994, 4.238, 1.012], [3.996, 0.0, 5.059], [3.996, 1.413, 7.082], [5.994, 2.826, 7.082], [5.994, 4.238, 5.059], [3.996, 5.651, 1.012], [3.996, 7.064, 3.035], [5.994, 8.476, 3.035], [5.994, 9.889, 1.012], [3.996, 5.651, 5.059], [3.996, 7.064, 7.082], [5.994, 8.476, 7.082], [5.994, 9.889, 5.059]]}, "structure_after_relaxing": {"cell_A": [[7.992, 0.0, 0.0], [0.0, 11.302, 0.0], [0.0, 0.0, 8.076]], "symbols": ["In", "P", "In", "As", "Al", "P", "In", "As", "Al", "P", "Al", "P", "Al", "As", "Al", "As", "Al", "P", "Al", "P", "Al", "As", "In", "As", "In", "As", "Al", "P", "Al", "As", "Al", "P"], "positions_A": [[-0.016, -0.064, 1.027], [-0.109, 1.362, 3.126], [2.012, 2.729, 3.065], [1.888, 4.297, 1.024], [-0.066, -0.028, 5.027], [-0.021, 1.274, 6.966], [1.967, 2.78, 7.024], [1.993, 4.417, 5.027], [-0.069, 5.722, 1.08], [-0.02, 7.134, 3.014], [1.943, 8.491, 3.007], [2.079, 9.802, 1.034], [-0.025, 5.783, 4.987], [-0.028, 7.106, 7.088], [1.989, 8.531, 7.087], [1.972, 9.906, 5.02], [4.017, -0.12, 1.077], [4.115, 1.291, 3.015], [5.998, 2.774, 3.014], [6.107, 4.208, 1.131], [4.063, -0.074, 4.982], [4.018, 1.201, 7.081], [6.028, 2.844, 7.08], [5.995, 4.319, 4.929], [4.061, 5.687, 1.029], [4.004, 7.203, 3.122], [6.04, 8.529, 3.05], [5.914, 9.774, 1.025], [4.017, 5.733, 5.031], [4.016, 7.174, 6.978], [5.998, 8.57, 7.044], [6.02, 9.873, 5.031]]}}, "superlattice_before_relaxing": {"cell_A": [[7.992, 0.0, 0.0], [0.0, 11.302, 0.0], [0.0, 0.0, 32.118]], "symbols": ["Zn", "Se", "Zn", "Se", "Zn", "Se", "Zn", "Se", "Zn", "Se", "Zn", "Se", "Zn", "Se", "Zn", "Se", "Zn", "Se", "Zn", "Se", "Zn", "Se", "Zn", "Se", "Zn", "Se", "Zn", "Se", "Zn", "Se", "Zn", "Se", "Zn", "Se", "Zn", "Se", "Zn", "Se", "Zn", "Se", "Zn", "Se", "Zn", "Se", "Zn", "Se", "Zn", "Se", "Zn", "Se", "Zn", "Se", "Zn", "Se", "Zn", "Se", "Zn", "Se", "Zn", "Se", "Zn", "Se", "Zn", "Se", "In", "P", "In", "As", "Al", "P", "In", "As", "Al", "P", "Al", "P", "Al", "As", "Al", "As", "Al", "P", "Al", "P", "Al", "As", "In", "As", "In", "As", "Al", "P", "Al", "As", "Al", "P", "In", "P", "In", "As", "Al", "P", "In", "As", "Al", "P", "Al", "P", "Al", "As", "Al", "As", "Al", "P", "Al", "P", "Al", "As", "In", "As", "In", "As", "Al", "P", "Al", "As", "Al", "P"], "positions_A": [[0.0, 0.0, 0.998], [0.0, 1.413, 2.994], [1.998, 2.826, 2.994], [1.998, 4.238, 0.998], [0.0, 0.0, 4.989], [0.0, 1.413, 6.985], [1.998, 2.826, 6.985], [1.998, 4.238, 4.989], [0.0, 0.0, 8.981], [0.0, 1.413, 10.976], [1.998, 2.826, 10.976], [1.998, 4.238, 8.981], [0.0, 0.0, 12.972], [0.0, 1.413, 14.968], [1.998, 2.826, 14.968], [1.998, 4.238, 12.972], [0.0, 5.651, 0.998], [0.0, 7.064, 2.994], [1.998, 8.476, 2.994], [1.998, 9.889, 0.998], [0.0, 5.651, 4.989], [0.0, 7.064, 6.985], [1.998, 8.476, 6.985], [1.998, 9.889, 4.989], [0.0, 5.651, 8.981], [0.0, 7.064, 10.976], [1.998, 8.476, 10.976], [1.998, 9.889, 8.981], [0.0, 5.651, 12.972], [0.0, 7.064, 14.968], [1.998, 8.476, 14.968], [1.998, 9.889, 12.972], [3.996, 0.0, 0.998], [3.996, 1.413, 2.994], [5.994, 2.826, 2.994], [5.994, 4.238, 0.998], [3.996, 0.0, 4.989], [3.996, 1.413, 6.985], [5.994, 2.826, 6.985], [5.994, 4.238, 4.989], [3.996, 0.0, 8.981], [3.996, 1.413, 10.976], [5.994, 2.826, 10.976], [5.994, 4.238, 8.981], [3.996, 0.0, 12.972], [3.996, 1.413, 14.968], [5.994, 2.826, 14.968], [5.994, 4.238, 12.972], [3.996, 5.651, 0.998], [3.996, 7.064, 2.994], [5.994, 8.476, 2.994], [5.994, 9.889, 0.998], [3.996, 5.651, 4.989], [3.996, 7.064, 6.985], [5.994, 8.476, 6.985], [5.994, 9.889, 4.989], [3.996, 5.651, 8.981], [3.996, 7.064, 10.976], [5.994, 8.476, 10.976], [5.994, 9.889, 8.981], [3.996, 5.651, 12.972], [3.996, 7.064, 14.968], [5.994, 8.476, 14.968], [5.994, 9.889, 12.972], [7.976, 11.238, 16.992], [7.882, 1.362, 19.092], [2.012, 2.729, 19.03], [1.888, 4.297, 16.99], [7.926, 11.274, 20.992], [7.97, 1.274, 22.932], [1.967, 2.78, 22.99], [1.993, 4.417, 20.992], [7.923, 5.722, 17.045], [7.972, 7.134, 18.979], [1.943, 8.491, 18.972], [2.079, 9.802, 16.999], [7.967, 5.783, 20.952], [7.963, 7.106, 23.053], [1.989, 8.531, 23.052], [1.972, 9.906, 20.985], [4.017, 11.182, 17.042], [4.115, 1.291, 18.981], [5.998, 2.774, 18.98], [6.107, 4.208, 17.097], [4.063, 11.228, 20.947], [4.018, 1.201, 23.046], [6.028, 2.844, 23.045], [5.995, 4.319, 20.895], [4.061, 5.687, 16.994], [4.004, 7.203, 19.087], [6.04, 8.529, 19.016], [5.914, 9.774, 16.99], [4.017, 5.733, 20.996], [4.016, 7.174, 22.943], [5.998, 8.57, 23.009], [6.02, 9.873, 20.996], [7.976, 11.238, 25.069], [7.882, 1.362, 27.168], [2.012, 2.729, 27.106], [1.888, 4.297, 25.066], [7.926, 11.274, 29.069], [7.97, 1.274, 31.008], [1.967, 2.78, 31.066], [1.993, 4.417, 29.068], [7.923, 5.722, 25.121], [7.972, 7.134, 27.055], [1.943, 8.491, 27.048], [2.079, 9.802, 25.075], [7.967, 5.783, 29.028], [7.963, 7.106, 31.13], [1.989, 8.531, 31.129], [1.972, 9.906, 29.062], [4.017, 11.182, 25.119], [4.115, 1.291, 27.057], [5.998, 2.774, 27.056], [6.107, 4.208, 25.173], [4.063, 11.228, 29.024], [4.018, 1.201, 31.122], [6.028, 2.844, 31.121], [5.995, 4.319, 28.971], [4.061, 5.687, 25.071], [4.004, 7.203, 27.164], [6.04, 8.529, 27.092], [5.914, 9.774, 25.066], [4.017, 5.733, 29.072], [4.016, 7.174, 31.019], [5.998, 8.57, 31.085], [6.02, 9.873, 29.072]]}, "superlattice_after_relaxing": {"cell_A": [[7.992, 0.0, 0.0], [0.0, 11.302, 0.0], [0.0, 0.0, 32.118]], "symbols": ["Zn", "Se", "Zn", "Se", "Zn", "Se", "Zn", "Se", "Zn", "Se", "Zn", "Se", "Zn", "Se", "Zn", "Se", "Zn", "Se", "Zn", "Se", "Zn", "Se", "Zn", "Se", "Zn", "Se", "Zn", "Se", "Zn", "Se", "Zn", "Se", "Zn", "Se", "Zn", "Se", "Zn", "Se", "Zn", "Se", "Zn", "Se", "Zn", "Se", "Zn", "Se", "Zn", "Se", "Zn", "Se", "Zn", "Se", "Zn", "Se", "Zn", "Se", "Zn", "Se", "Zn", "Se", "Zn", "Se", "Zn", "Se", "In", "P", "In", "As", "Al", "P", "In", "As", "Al", "P", "Al", "P", "Al", "As", "Al", "As", "Al", "P", "Al", "P", "Al", "As", "In", "As", "In", "As", "Al", "P", "Al", "As", "Al", "P", "In", "P", "In", "As", "Al", "P", "In", "As", "Al", "P", "Al", "P", "Al", "As", "Al", "As", "Al", "P", "Al", "P", "Al", "As", "In", "As", "In", "As", "Al", "P", "Al", "As", "Al", "P"], "positions_A": [[-0.007, 0.002, 0.893], [-0.006, 1.348, 2.957], [1.989, 2.766, 3.015], [1.988, 4.287, 1.101], [-0.006, -0.039, 4.969], [-0.004, 1.358, 6.98], [1.995, 2.767, 6.999], [1.994, 4.179, 5.008], [-0.004, -0.055, 8.974], [-0.002, 1.365, 10.962], [2.0, 2.77, 10.967], [1.998, 4.192, 8.982], [-0.006, -0.071, 12.934], [-0.01, 1.396, 14.885], [1.996, 2.805, 14.961], [2.003, 4.19, 12.946], [-0.006, 5.74, 0.904], [-0.007, 7.012, 3.015], [1.983, 8.412, 3.009], [1.978, 9.816, 0.976], [-0.007, 5.589, 5.008], [-0.004, 7.013, 7.004], [1.993, 8.433, 6.986], [1.992, 9.853, 4.986], [-0.002, 5.606, 9.015], [-0.001, 7.007, 11.03], [1.994, 8.428, 11.007], [1.993, 9.834, 8.998], [-0.007, 5.592, 13.037], [-0.021, 7.051, 15.049], [2.004, 8.532, 15.125], [1.989, 9.829, 13.016], [3.989, -0.046, 0.935], [3.988, 1.347, 2.968], [5.988, 2.764, 3.004], [5.994, 4.285, 1.079], [3.992, -0.038, 4.989], [3.993, 1.354, 7.009], [5.99, 2.771, 7.012], [5.987, 4.173, 5.008], [3.994, -0.056, 9.016], [3.994, 1.351, 11.029], [5.988, 2.774, 11.008], [5.992, 4.188, 9.007], [3.997, -0.068, 13.035], [4.018, 1.35, 15.071], [6.014, 2.871, 15.103], [5.983, 4.18, 13.014], [3.991, 5.728, 0.948], [3.989, 7.027, 3.031], [5.994, 8.41, 3.003], [6.002, 9.824, 0.976], [3.993, 5.591, 5.004], [3.994, 7.022, 6.985], [5.994, 8.434, 6.979], [5.99, 9.852, 4.98], [3.996, 5.604, 8.974], [3.995, 7.022, 10.959], [5.996, 8.425, 10.995], [5.993, 9.833, 8.991], [3.997, 5.599, 12.937], [3.998, 7.094, 14.867], [5.974, 8.535, 15.096], [5.997, 9.83, 12.998], [7.977, 11.242, 17.092], [7.89, 1.432, 19.128], [2.016, 2.801, 18.983], [1.883, 4.253, 16.854], [7.933, 11.316, 21.007], [7.977, 1.32, 22.942], [1.972, 2.831, 22.969], [1.996, 4.469, 20.967], [7.937, 5.678, 17.08], [7.978, 7.171, 18.953], [1.951, 8.542, 18.968], [2.097, 9.874, 17.028], [7.974, 5.837, 20.936], [7.97, 7.154, 23.033], [1.996, 8.575, 23.046], [1.979, 9.943, 20.986], [4.02, 11.246, 17.095], [4.119, 1.361, 19.002], [6.004, 2.834, 18.965], [6.118, 4.176, 17.021], [4.067, 11.27, 20.942], [4.023, 1.252, 23.024], [6.033, 2.893, 23.018], [6.0, 4.38, 20.877], [4.052, 5.608, 17.049], [4.008, 7.238, 19.056], [6.042, 8.578, 19.017], [5.899, 9.835, 17.022], [4.019, 5.788, 20.989], [4.021, 7.217, 22.945], [6.003, 8.614, 23.006], [6.025, 9.913, 21.0], [7.981, 11.287, 25.082], [7.885, 1.409, 27.185], [2.016, 2.779, 27.112], [1.892, 4.338, 25.06], [7.93, 11.331, 29.1], [7.977, 1.275, 31.088], [1.958, 2.796, 31.046], [1.989, 4.47, 29.084], [7.93, 5.766, 25.089], [7.977, 7.184, 27.007], [1.949, 8.536, 27.019], [2.086, 9.852, 25.058], [7.97, 5.838, 28.972], [7.976, 7.14, 31.044], [1.996, 8.512, 31.01], [1.979, 9.962, 29.018], [4.021, 11.232, 25.088], [4.121, 1.346, 27.01], [6.004, 2.824, 27.027], [6.115, 4.255, 25.146], [4.064, 11.283, 28.964], [4.003, 1.25, 31.037], [6.026, 2.822, 31.004], [5.998, 4.382, 28.931], [4.065, 5.729, 25.079], [4.007, 7.243, 27.18], [6.042, 8.574, 27.072], [5.916, 9.823, 25.055], [4.017, 5.793, 29.115], [4.01, 7.152, 31.124], [5.994, 8.547, 30.998], [6.017, 9.923, 29.048]]}, "run_times": ["r²SCAN+rVV10 relaxation of a strained layer in VASP, 2 runs (4 to 32 atoms): 47 to 1,040 s each on 16 vCPUs (AMD EPYC).", "r²SCAN and HSE06 levels of a strained layer in VASP, 2 runs (4 to 32 atoms): 163 to 892 s each on 16 vCPUs (AMD EPYC).", "r²SCAN levels of a strained layer, without and with spin–orbit coupling, in VASP, 2 runs (4 to 32 atoms): 51 to 306 s each on 16 vCPUs (AMD EPYC).", "r²SCAN relaxation of the superlattice in VASP (128 atoms): 1,994 s on 60 vCPUs (Intel Xeon)."]}